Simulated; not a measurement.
{"formula": "Cd3Se2S", "space_group": "Cc", "property": "point defect", "of": {"defect": "S vacancy"}, "method": {"name": "DD-RSH-CAM supercell at one k-point, with the atoms held where r²SCAN+rVV10 left them after a search in PBEsol, and corrected for its size", "program": "VASP 6.6.1, with our DFT code for the band gap and the permittivities, and pydefect 0.10.1 for the correction", "known_error": "Seven anion vacancies' levels were 0.2 eV from measured ones on average."}, "notes": ["Charges from +2 to 0 were calculated, in a supercell of 48 atoms whose images lie 11.2 Å apart. There, at one mean-value k-point, away from Γ, VASP relaxed seven defect structures with PBEsol, and then, with r²SCAN+rVV10, the best at each charge that the defect held. A relaxation stops, often at its first step in the second functional, once it is predicted to gain under 4 meV more in the first or 8 meV in the second, and that gain is counted. One that runs out of steps may have up to 50 meV left. The size correction (after Kumagai and Oba) uses a static permittivity of 9.6.", "The remaining notes are on the crystal's structure and ground state.", "The gap in r²SCAN+rVV10 is typically 20 to 30% too narrow, by our tests."], "caution": "Some of these results are doubtful; see the notes after them.", "values": {"host_band_gap_eV": 2.19, "stable_charges": [2, 0], "further_charges_may_be_stable": true, "transition_levels": [{"charges": "+2/0", "above_valence_band_eV": 1.49, "below_conduction_band_eV": 0.71}]}, "structure": {"cell": {"a": 7.366, "b": 12.766, "c": 7.362, "beta": 109.42}, "sites": [["Cd", "4a", 0, 0.0779, 0], ["Cd", "4a", 0.0025, 0.2439, 0.5121], ["Cd", "4a", 0.0154, 0.4163, 0.0131], ["Se", "4a", 0.3802, 0.084, 0.1332], ["Se", "4a", 0.3814, 0.2524, 0.6327], ["S", "4a", 0.3809, 0.4185, 0.1338]], "relaxed_in": "r²SCAN+rVV10", "starting_structure": "a calculated one from the Alexandria database"}, "ground_state": {"method": "r²SCAN+rVV10", "program": "our DFT code", "energy_above_hull_meV_per_atom": 3, "magnetic_order": "none"}, "notes_on_the_results": {"notes": ["VASP then ran DD-RSH-CAM on two of the defect's structures and on the perfect cell, with the atoms held. Those are the states that were stable in r²SCAN or might become so, and the hybrid hasn't tested any other charge. The valence-band top is the perfect cell's highest level, moved by r²SCAN's step from its k-point to the true top, and the gap of 2.2 eV is DD-RSH-CAM's by our DFT code. DD-RSH-CAM's share of exact exchange falls from 100% at short range to 16% at long range, which is the inverse of the crystal's electronic permittivity, and is half way between at 0.4 Å.", "As the Fermi level rises through the gap, the defect's charge goes from +2 to 0. (+2/0) lies 1.49 eV above the valence-band top and 0.71 eV below the conduction-band bottom. It takes more than one electron at once (negative U), and there the charge +1 lies 0.63 eV higher by a hydrogen-like estimate. No negative state was found to be stable in the gap.", "Counting from the valence-band top, the study from r²SCAN+rVV10's energies, in HSE06's gap of 1.7 eV, has (+2/0) at 0.92 eV. That puts (+2/0) 0.77 eV below HSE06's conduction-band bottom.", "At a charge of +2, its 4 nearest Cd (at first 2.54 Å away) move about 0.65 Å outwards. At a charge of 0, its 4 nearest Cd (at first 2.54 Å away) move by up to 0.6 Å outwards and 0.6 Å inwards.", "No run was made at a negative charge, since the search stops where PBEsol shows no level of the defect's own for more electrons, so such a state isn't ruled out."]}, "run_times": {"this_property": ["Our DFT code, r²SCAN DFPT permittivity and Born charges with their ground state (12 atoms, 80 k-points, 6×6×6 k-mesh for the density and further k-points of its own for the field's response): 3.9 min on 16 vCPUs (AMD EPYC).", "Our DFT code, RPA@r²SCAN dielectric matrix at one q-point with its ground state (12 atoms, 3 k-points, 1,362 empty bands, 150 eV screening cutoff): 53 s on 16 vCPUs (AMD EPYC).", "Our DFT code, DD-RSH-CAM single point (12 atoms, 60 k-points): 4.5 min on 16 vCPUs (AMD EPYC).", "Our DFT code, DD-RSH-CAM's screened stand-in single point with band energies (12 atoms, 60 k-points, bands at 1 k-point): 5.4 min on 16 vCPUs (AMD EPYC).", "Our DFT code, r²SCAN single point, 2 runs (12 atoms): 14 s (3×3×3 k-mesh) and 37 s (5×5×5 k-mesh) on 4 vCPUs (AMD EPYC).", "Our DFT code, r²SCAN single point with band energies (12 atoms, 3×3×3 k-mesh, bands at 78 k-points): 16 s on 16 vCPUs (AMD EPYC).", "Our DFT code, r²SCAN single point with band energies, 2 runs (12 atoms): 17 s (4×4×4 k-mesh, bands at 4 k-points) and 18 s (3×3×3 k-mesh, bands at 11 k-points) on 4 vCPUs (AMD EPYC).", "Our DFT code, HSE06 single point with band energies (12 atoms, 60 k-points, bands at 1 k-point): 3.4 min on 16 vCPUs (AMD EPYC).", "Our DFT code, r²SCAN DFPT Γ-point phonons, permittivity and Born charges with their ground state (12 atoms, 80 k-points, 6×6×6 k-mesh for the density and further k-points of its own for the field's response): 5.8 min on 16 vCPUs (AMD EPYC).", "pydefect, finite-size charge corrections, 6 runs: 2 to 3 s each on 4 vCPUs, summing to 14 s.", "Its runs, timed or not, include those on the perfect crystal, and the semilocal search for the defect's structures."]}}